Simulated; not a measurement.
{"film": "amorphous In–Ga–Zn oxide (In:Ga:Zn = 2:1:2)", "defect": "an added H₂ molecule", "series": "H₂ molecules in amorphous In–Ga–Zn oxide (In:Ga:Zn = 2:1:2), from site to site", "method": "Plane-wave PAW DFT in our DFT code, at the one k-point (¼, ¼, ¼) and at the film's own fixed lattice. r²SCAN found the structures, with the middle of a smooth cutoff at 330 eV in the searches and then at 540 eV. HSE06, DD-PBE0 and HISS are single points at those structures, at 510 eV. DD-PBE0 has 1/ε∞ = 0.265 of exact exchange, by the film's calculated ε∞, and HISS is a double range-separated hybrid. An even number of electrons was relaxed without spin, and then tested for a lower magnetic state in r²SCAN, but in the hybrids only at saddles with a narrow gap. \"HSE06, relaxed\" is no single point, but has each structure converged again in HSE06. At each charge DFT relaxed starting structures about the site, and for a full shell that stayed there a learned potential proposed more. The lowest form at the site was taken, which needn't be the lowest in the cell. Where hops were searched, it then settled, step by step, into any lower minimum that it reaches with its electrons kept, either over less than 0.2 eV or, if that minimum is no hop away, by a way no higher than its lowest hop. Values are for the settled form unless they say otherwise. Only intact H₂ was searched, and a split pair may lie lower. Its turning is treated as a harmonic vibration, which is crude in a wide void. A formation energy has the Fermi level at the conduction edge, counts O from ½O₂ and H from ½H₂ at rest, and has Kumagai and Oba's correction for a charge's images. A level (q/q′) is the Fermi level at which those charges tie. Levels are counted from the same method's conduction edge in the perfect cell, with its atoms at rest, so a negative one is in the gap and a positive one in the band. That edge is at Γ, from a 2×2×2 mesh. Electrons that spread over more than a quarter of the atoms are the band's, and give no value. Atoms' shares and charges, lengths and harmonic wavenumbers are r²SCAN's. A free energy adds the ideal gas and three modes for each atom that comes or goes, and no other change in the film's vibrations or edges. To see whether the glass itself had relaxed, each full shell's form was undone, with any missing O put back in the best of up to 25 holes. A form one hop away wasn't, and may include such a gain. It's the end of one of the lowest few hops, and others may end lower. In, Ga and Zn count as bonded to O within 2.65, 2.35 and 2.5 Å, and to H within 2.45, 2.2 and 2.25. A bond to O is broken or made if it passes that by 0.15 Å on both sides. Coordinates are in Å from the O, the vacant site, the H or the middle of two H.", "film's_making": "The film is modelled by 7 cubic, periodic and stoichiometric cells of 161 atoms, with no surface and no hydrogen of their own. A learned potential cooled each from a melt, at 10 K/ps from 1,900 to 700 K, at no pressure. 1 more of this film's cells was dropped for beginning to crystallise. r²SCAN relaxed the cells to zero pressure, though a cube keeps a shear stress of about 1 GPa, and aged them: it put a vacancy (neutral, and +2) or a proton at each O, or a hydride beside each metal atom, relaxed, undid that and relaxed again, and kept any form that was over 0.04 eV lower with no O–O or metal–metal bond. A wider search can still find lower ones. A sputtered or ALD film isn't made so, and its structure may differ.", "known_errors": "At 34 sites r²SCAN's search was repeated with twice the effort and another seed. Of their 60 forms, 49 kept their energy within 0.05 eV. Seven came out lower, by up to 0.4 eV (about 30% of r²SCAN's gap), and four higher, by up to 0.75. Forms in five compositions were relaxed again in cells eight times as large, in r²SCAN at the lower cutoff and with no new search. Some bare vacancies then gave their electrons to the band, and fell by 0.4 to 1.5 eV (30% of r²SCAN's gap or more), so the small cell can hold forms that a film wouldn't. They were all three neutral ones whose filled level lay within 0.3 eV of the conduction edge, three of 13 from there to 0.7, and seven of nine at +1 within 0.6, but none of 13 deeper forms. With electrons kept at the defect, 39 levels moved by 0.05 eV (root mean square; 4% of that gap), and 81 formation energies by 0.06, but 20 others, in which more than five atoms move over 0.5 Å, by 0.18 (15%). At the same structures, 16 r²SCAN levels differed in VASP by 0.04 eV, and 40 formation energies by 0.07 (root mean squares; 3 and 5% of the gap). From each method's conduction edge, 29 levels lay on average 0.57 eV higher in r²SCAN than in the RPA with G₀W₀'s edge, and 0.40 higher in HSE06 (19 and 14% of G₀W₀'s gap). DD-PBE0's and HISS's differed from the RPA's by 2 and 5% of it (root mean squares), though their gaps are 17% wider.", "lab_check": "We found no measured energy of H₂ in such a film, so that is unchecked. In crystalline ZnO, r²SCAN's harmonic H–H stretch was 1.4% under the one that measured lines imply.", "cell": {"atoms": "In28 Ga14 Zn28 O91", "side_Å": 12.72, "film's_density_g/cm³": 6.03}, "site": "cell 4, site 116, an O that was chosen beside its cell's widest void", "cell's_gap_eV": {"r²SCAN": 1.25, "HSE06": 2.37, "DD-PBE0": 3.21, "HISS": 3.31, "HSE06, relaxed": 2.43}, "charges": [{"charge": "0", "starting_structures": "33", "hydrogen_is": "H₂", "hydrogen": [{"nearest_O_Å": 2.208, "other_H_Å": 0.747, "Bader_charge_e": -0.01}, {"nearest_O_Å": 2.341, "other_H_Å": 0.747, "Bader_charge_e": 0.0}], "from_the_chosen_site_Å": 2.45, "film's_change": {"furthest_move": "O by 0.14 Å"}, "atoms_within_3.5_Å_xyz": "H 0.16 0.09 0.33; H -0.16 -0.09 -0.33; O -0.27 1.23 2.17; O 0.84 0.51 -2.36; Zn 1.75 1.72 -1.09; O 0.57 -2.51 -0.86; O 2.27 -1.16 0.96; Zn -0.29 -2.61 0.83; O -2.81 0.08 -0.08; In -2.15 0.37 1.82; O -1.45 -1.61 2.08; Ga -0.48 2.81 1.28; O 0.47 3.08 -0.25; Ga 2.38 -2.18 -0.73; Ga -0.68 1.28 -3.02", "H's_wavenumbers_cm⁻¹": [4302, 607, 526, 415, 379, 263], "formation_energy_eV": {"r²SCAN": 0.2, "HSE06": 0.29, "DD-PBE0": 0.27, "HISS": 0.19}, "to_add_for_a_free_energy_eV": {"for its H, against 0.05 bar of H₂": {"100 °C": 0.6, "250 °C": 0.81, "400 °C": 1.02}}}], "notes": ["At charge 0, relaxing in HSE06 led to another structure, with a move of 0.7 Å, so that has no value.", "HSE06's relaxation of the perfect film moved an atom by 0.7 Å, so its formation energies may include a change of the film's own."], "note_on_the_runs": "A run of rough relaxations has up to four, with the time of all and the steps of the longest.", "run_times": ["rough r²SCAN relaxations of a search, in our DFT code, 11 runs (161 to 163 atoms): 34 to 389 s each on 8 vCPUs (AMD EPYC, Intel Xeon).", "relaxations with a learned potential, and not DFT (163 atoms): 6 s on one shared H100.", "r²SCAN relaxation and single point, in our DFT code (163 atoms): 275 s on 8 vCPUs (AMD EPYC).", "single points in HSE06, DD-PBE0, HISS, with the search for lower states, in our DFT code, 2 runs (161 to 163 atoms): 37 to 55 s each on one H200.", "HSE06 relaxation and single point, in our DFT code, 2 runs (161 to 163 atoms): 30 to 36 s each on one H200.", "r²SCAN force constants by finite differences, in our DFT code (163 atoms): 393 s on 8 vCPUs (AMD EPYC).", "the molecule H₂ in each method, in our DFT code (2 atoms): 104 s on one H200.", "r²SCAN relaxation and single point, in our DFT code (161 atoms): 18 s on one H200.", "single points in r²SCAN, HSE06, DD-PBE0, HISS, with the search for lower states, in our DFT code (161 atoms): 116 s on one H200.", "single points in HSE06, with the search for lower states, in our DFT code (161 atoms): 42 s on one H200."]}